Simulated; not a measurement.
{"formula": "Ba2MoO5", "space_group": "Pna2_1", "property": "lattice thermal conductivity", "of": {"temperature_K": 600}, "method": {"name": "the phonons' Boltzmann equation with three-phonon, four-phonon and isotope scattering, and wave-like tunnelling between branches, on forces from r²SCAN", "program": "The DFT code, phono3py 4.13 and FourPhonon 1.3, with our own scripts for the force constants", "known_error": "In our test of r²SCAN near 300 K on 7 crystals with such strongly damped phonons, it was typically a factor of 1.4 from the measured value, and mostly too low."}, "notes": ["The crystal is taken as perfectly ordered, and any mixing of its elements on one kind of site, as in a solid solution, would usually lower the conductivity, and greatly if their masses differ widely.", "The conductivity is a mean over directions, for the perfect lattice as it is at 0 K, whether or not that survives to this temperature.", "The force constants were fitted to the forces in 70 randomly displaced supercells, with Born charges found by perturbation theory with r²SCAN.", "The strongest bonds set the cubic forces' share, which says little of a loosely held atom.", "The carriers' medians are weighted by the heat that each mode carries, and that of the free path needn't be the product of the other two. These medians follow whichever modes still carry the heat, so more scattering can raise them.", "Branches are counted from the lowest at each wavevector.", "The phonons' mesh has 147 wavevectors, and a listed mode's share of the heat is that of all its equivalent wavevectors together. The modes nearest Γ also stand for the longer waves that the mesh misses, so their shares, and those of the lowest frequencies, depend on the mesh.", "Tunnelling between branches is in the conductivity, and is left out of the shares of the heat and of the medians.", "The grains' walls are taken to scatter every phonon. The values by axis within one grain have the bulk crystal's tunnelling.", "An element's sites are numbered in the order in which the structure lists them.", "Wavevectors q are in the reciprocal axes of the conventional cell.", "The remaining notes are on the crystal's structure and ground state.", "In a wide-gap oxide of Ti, V, Nb, Ta, Mo or W, the gap in r²SCAN is typically 0 to 15% below the measured edge of absorption, by our tests."], "caution": "Some of these results are doubtful; see the notes after them.", "values": {"conductivity_W_per_m_K": 0.99, "conductivity_by_axis_W_per_m_K": {"a": 0.87, "b": 0.88, "c": 1.2}, "isotopically_pure_conductivity_W_per_m_K": 0.99, "conductivity_in_100_nm_grains_W_per_m_K": 0.94, "conductivity_by_axis_within_one_100_nm_grain_W_per_m_K": {"a": 0.81, "b": 0.84, "c": 1.2}, "frequency_below_which_heat_is_carried_in_100_nm_grains_cm-1": {"50%": 45, "90%": 307}, "percent_of_heat_by_the_lowest_three_branches_in_100_nm_grains": 54, "lattice_thermal_diffusivity_mm2_per_s": 0.39, "isochoric_heat_capacity_MJ_per_m3_K": 2.51, "heat_carriers": {"median_free_path_nm": 6.1, "median_speed_km_per_s": 2.2, "median_lifetime_ps": 2.9, "percent_of_heat_capacity_that_carries_half_the_heat": 0.59}, "frequency_below_which_heat_is_carried_cm-1": {"50%": 43, "90%": 298}, "percent_of_heat_by_frequency_cm-1": {"0 to 50": 61, "50 to 100": 19, "100 to 150": 4, "150 to 200": 3, "200 to 250": 2, "250 to 300": 1, "300 to 350": 3, "350 to 400": 2, "400 to 450": 1, "over 450": 5}, "percent_of_heat_by_branch": {"1": 24, "2": 26, "3": 8, "4": 4, "5": 5, "6": 2, "7 to 96": 31}, "modes_that_carry_the_most_heat": [{"branch": 1, "at": "q = (1/7, 0, 0)", "equivalent_wavevectors": 2, "frequency_cm-1": 16, "speed_km_per_s": 2.3, "lifetime_ps": 24, "percent_of_heat": 3.9}, {"branch": 2, "at": "q = (1/7, 0, 1/7)", "equivalent_wavevectors": 4, "frequency_cm-1": 27, "speed_km_per_s": 2.5, "lifetime_ps": 6.8, "percent_of_heat": 3.1}, {"branch": 3, "at": "q = (0, 0, 1/7)", "equivalent_wavevectors": 2, "frequency_cm-1": 38, "speed_km_per_s": 4.1, "lifetime_ps": 4.1, "percent_of_heat": 3.1}, {"branch": 2, "at": "q = (0, 0, 1/7)", "equivalent_wavevectors": 2, "frequency_cm-1": 22, "speed_km_per_s": 2.7, "lifetime_ps": 9.7, "percent_of_heat": 3.1}, {"branch": 2, "at": "q = (1/7, 1/3, 0)", "equivalent_wavevectors": 4, "frequency_cm-1": 30, "speed_km_per_s": 2.4, "lifetime_ps": 6.0, "percent_of_heat": 3.1}, {"branch": 1, "at": "q = (0, 0, 1/7)", "equivalent_wavevectors": 2, "frequency_cm-1": 19, "speed_km_per_s": 2.3, "lifetime_ps": 13, "percent_of_heat": 3.0}, {"branch": 2, "at": "q = (1/7, 0, 0)", "equivalent_wavevectors": 2, "frequency_cm-1": 17, "speed_km_per_s": 2.6, "lifetime_ps": 14, "percent_of_heat": 3.0}, {"branch": 4, "at": "q = (1/7, 0, 1/7)", "equivalent_wavevectors": 4, "frequency_cm-1": 43, "speed_km_per_s": 3.6, "lifetime_ps": 3.0, "percent_of_heat": 2.9}], "heat_capacity_weighted_anharmonic_linewidth_percent_of_frequency": 7.8, "cubic_forces_at_classical_thermal_displacements_percent_of_harmonic": 22, "four_phonon_percent_of_heat_carrying_phonons_scattering": 13, "tunnelling_percent_of_conductivity": 52}, "structure": {"cell": {"a": 7.474, "b": 11.373, "c": 5.825}, "sites": [["Ba", "4a", 0.0228, 0.2123, 0.0045], ["Ba", "4a", 0.1898, 0.4158, 0.5], ["Mo", "4a", 0.1894, 0.0692, 0.5054], ["O", "4a", 0.0138, 0.0029, 0.7158], ["O", "4a", 0.0354, 0.1958, 0.4754], ["O", "4a", 0.1638, 0.6192, 0.2282], ["O", "4a", 0.182, 0.6138, 0.7467], ["O", "4a", 0.2249, 0.4101, 0.9716]], "relaxed_in": "r²SCAN", "starting_structure": "a guess, made by putting other elements into another crystal's structure, and relaxing or resizing it with learned potentials"}, "ground_state": {"method": "r²SCAN", "program": "dft", "energy_above_hull_meV_per_atom": 0, "magnetic_order": "none"}, "notes_on_the_results": {"notes": ["The conductivity would be 8% higher without four-phonon scattering, and unchanged in the relaxation-time approximation.", "Our own correction for the longest sound waves, which phono3py's mesh samples poorly, gives 8% of the conductivity.", "Tunnelling isn't calculated again for the mean values without four-phonon scattering, with one isotope of each element and in grains, but is held at 0.52 W/(m K).", "By the fitted force constants, the lowest optical mode at Γ is 37 cm⁻¹, with 65% of its kinetic energy on Ba (54% on Ba2 and 11% on Ba1), 21% on O and 14% on Mo; and the lowest mode of the waves that double the cell, at q = (0, 1/2, 0), is 36 cm⁻¹, moving the atoms mostly along a, with 69% of its kinetic energy on Ba (44% on Ba2 and 24% on Ba1), 18% on Mo and 13% on O. Under 40 cm⁻¹ the fit can be off by tens of cm⁻¹, and can hide a weak instability.", "At 600 K its phonons are strongly damped. Heat then also shifts their frequencies, which is left out, and can change the value by a third or more.", "A separate calculation of its harmonic spectrum, by frozen waves, found no imaginary mode at its own wavevectors."]}, "run_times": {"this_property": ["Drawing of randomly displaced supercells: 3 s on 4 vCPUs (Intel Xeon).", "r²SCAN single point, 74 runs: from 10 s (96 atoms, 2 k-points) to 80 s (160 atoms, 6 k-points) on 16 vCPUs, summing to 33 min.", "r²SCAN DFPT permittivity and Born charges with their ground state (32 atoms, 16 k-points, further k-points of its own for the field's response): 29 s on 16 vCPUs (AMD EPYC).", "phono3py and FourPhonon, phonon Boltzmann transport with three-phonon scattering and randomly sampled four-phonon processes, after a fit of force constants to given forces (32 atoms, 147 three-phonon q-points): 9.4 min on 16 vCPUs (AMD EPYC).", "Together these used 12 vCPU-hours."]}}